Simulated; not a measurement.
{"material": "ScSe on 3C-SiC(001)", "family": "contacts to silicon carbide", "design": {"semiconductor": "3C-SiC", "face": "(001)", "contact": "ScSe"}, "name": "ScSe on 3C-SiC(001)", "semiconductor": "3C-SiC", "semiconductor_face": "(001)", "contact": "ScSe", "contact_structure": "relaxed from COD 1537916", "contact_space_group": "Fm-3m", "spin": "none, so any magnetic order is left out", "terminating_element": null, "segregated_element": null, "method": "Periodic cells of alternating semiconductor and contact, each with two interfaces and its own orientation of the contact, which takes the strain. The learned potential PET-MAD chose each cell's endings and arrangement. Our DFT code then relaxed all but the semiconductor's middle in r²SCAN (PAW, 480 eV). A barrier joins r²SCAN's Fermi level to the bulk's HSE06 band edges through the electrostatic potential in that middle, with spin–orbit coupling in the valence edge. It and the interface energy are means of the cell's two interfaces. The interface energy is against the bulk semiconductor and the strained contact, whose strain energy is the learned potential's, at the chemical potentials given, which are in the middle of any range that is left free, and against the pure element for any added atoms. That with no reservoir has each cell at the potentials that favour it least, of those that the two crystals allow. A relaxation has settled once its forces are under 0.12 eV/Å and the next step promises under 0.03 eV, or once they are under 0.35 eV/Å and two steps have gained under 0.03 eV.", "check_against_measurements": {"summary": "This method failed its comparison with measurements on such contacts. Against 8 published barriers of cleanly laid or reacted contacts on bare 6H-SiC, it was 0.39 eV off (root mean square), and 0.18 eV too high on average. Seven more, on oxygen-covered 3C-SiC, were 0.71 eV too low. Over all 15, the difference between two contacts was 0.51 eV off, which is worse than the 0.41 eV of predicting none, and had the right sign in only 12 of 23 pairs that differ by 0.2 eV or more. Most compounds, and interface energies, are unchecked. The calculated gaps are 0.11 to 0.14 eV under the measured ones in Hara's thesis (Kyoto University). So these values are this method's, and aren't known to be a real contact's.", "properties": {}}, "notes": ["with one cell, the barrier is that of the arrangement found, and another search could give a different one", "every interface is clean and at 0 K; the search lets the outer 3 to 4 Å of each crystal mix, which for a reactive metal can take up most or all of the contact, as that may be only 11 Å thick", "the search is short and can miss the lowest arrangement, and the barriers have no image lowering or band bending", "the k-mesh is shifted to leave out the zone's centre, so states at a band's very edge aren't sampled; a negative barrier means that the Fermi level lies in the band, and its size is rough", "VASP supplied the band edges' small steps from the k-mesh to the true extrema, and the spin–orbit shift"], "electron_barrier_eV": 0.15, "hole_barrier_eV": 2.07, "hse06_band_gap_eV": 2.22, "interface_energy_J_per_m2": 1.94, "interface_energy_with_no_reservoir_J_per_m2": 2.63, "values_are": "means over the cells", "cells_without_a_result": 0, "barrier_standard_error_eV": 0.27, "barrier_standard_error_is": "from the 0.27 eV by which such a contact's cells usually scatter", "chemical_potentials_against_the_elements_eV": {"Si": -0.36, "C": -0.36, "Sc": -1.82, "Se": -1.82}, "cells": [{"contact_face": "(100)", "contact_strains_percent": [0.9, 0.9], "area_angstrom2": 75.8, "formula": "C72Sc32Se30Si80", "electron_barrier_eV": 0.15, "hole_barrier_eV": 2.07, "interface_energy_J_per_m2": 1.94, "k_mesh": [4, 4, 1], "largest_force_eV_per_angstrom": 0.063, "relaxation_settled": true, "thickest_mixed_layer_angstrom": 0.0, "contact_atoms": 62, "contact_atoms_over_3.6_angstrom_from_the_semiconductors": 44, "structure_from_the_learned_potential": {"lattice_angstrom": [[6.157, 6.157, 0.0], [-6.157, 6.157, 0.0], [-0.012, -3.183, 39.745]], "species": ["Sc", "Sc", "Se", "Se", "Sc", "Se", "Se", "Se", "Sc", "Sc", "Se", "Se", "Se", "Se", "Se", "Sc", "Sc", "Sc", "Sc", "Sc", "Sc", "Si", "Si", "Si", "Si", "Si", "Si", "Si", "Si", "C", "C", "C", "C", "C", "C", "C", "C", "Si", "Si", "Si", "Si", "Si", "Si", "Si", "Si", "C", "C", "C", "C", "C", "C", "C", "C", "Si", "Si", "Si", "Si", "Si", "Si", "Si", "Si", "C", "C", "C", "C", "C", "C", "C", "C", "Si", "Si", "Si", "Si", "Si", "Si", "Si", "Si", "C", "C", "C", "C", "C", "C", "C", "C", "Si", "Si", "Si", "Si", "Si", "Si", "Si", "Si", "C", "C", "C", "C", "C", "C", "C", "C", "Si", "Si", "Si", "Si", "Si", "Si", "Si", "Si", "C", "C", "C", "C", "C", "C", "C", "C", "Si", "Si", "Si", "Si", "Si", "Si", "Si", "Si", "C", "C", "C", "C", "C", "C", "C", "C", "Si", "Si", "Si", "Si", "Si", "Si", "Si", "Si", "C", "C", "C", "C", "C", "C", "C", "C", "Si", "Si", "Si", "Si", "Si", "Si", "Si", "Si", "C", "C", "C", "C", "C", "C", "C", "C", "Si", "Si", "Si", "Si", "Si", "Si", "Si", "Si", "Sc", "Sc", "Sc", "Sc", "Sc", "Sc", "Se", "Se", "Se", "Se", "Se", "Sc", "Sc", "Se", "Se", "Se", "Sc", "Se", "Se", "Sc", "Sc", "Sc", "Sc", "Sc", "Sc", "Sc", "Se", "Se", "Se", "Se", "Se", "Sc", "Sc", "Sc", "Sc", "Sc", "Se", "Se", "Se", "Se", "Se"], "cartesian_positions_angstrom": [[-1.512, 9.29, -16.413], [-2.719, 5.628, -16.404], [3.413, 5.6, -16.347], [-0.251, 6.838, -16.333], [2.208, 8.077, -16.361], [-1.487, 3.156, -16.286], [-3.975, 8.063, -16.311], [0.96, 10.546, -16.277], [-0.306, 0.675, -16.284], [0.986, 4.381, -16.283], [-1.388, 9.188, -13.754], [-2.659, 5.519, -13.733], [2.208, 8.278, -13.661], [-0.528, 0.637, -13.62], [1.027, 4.515, -13.58], [0.743, 10.67, -13.122], [-1.374, 3.196, -12.881], [-0.092, 7.011, -12.836], [3.171, 6.275, -11.935], [3.026, 3.106, -11.69], [-3.076, 6.088, -11.249], [-1.258, 10.811, -10.374], [1.168, 1.595, -10.366], [1.157, 10.694, -10.378], [-1.263, 1.658, -10.355], [-1.124, 4.534, -10.336], [1.298, 7.634, -10.339], [-1.18, 7.682, -10.332], [1.281, 4.683, -10.281], [-4.629, 6.144, -9.326], [-1.528, 9.25, -9.302], [4.613, 6.199, -9.305], [-1.549, 6.133, -9.281], [1.512, 9.206, -9.279], [1.55, 3.097, -9.245], [-1.492, 3.095, -9.189], [1.512, 6.174, -9.167], [-3.078, 3.087, -8.208], [-3.067, 9.238, -8.2], [-3.094, 6.147, -8.19], [0.0, 0.013, -8.184], [3.084, 6.173, -8.179], [-0.003, 9.234, -8.155], [-0.023, 6.155, -8.116], [0.022, 3.089, -8.111], [-3.077, 7.695, -7.114], [3.092, 4.618, -7.104], [-3.092, 4.619, -7.103], [-0.005, 10.786, -7.096], [3.082, 7.71, -7.096], [0.014, 1.531, -7.071], [-0.019, 7.706, -7.065], [-0.002, 4.624, -7.042], [1.536, 10.779, -5.994], [4.617, 4.621, -5.993], [1.543, 7.702, -5.991], [-1.54, 1.54, -5.991], [-4.609, 7.692, -5.989], [1.553, 4.623, -5.985], [-1.552, 4.617, -5.982], [-1.551, 7.699, -5.984], [-1.543, 3.078, -4.902], [-1.546, 6.159, -4.901], [-4.614, 6.156, -4.903], [1.545, 3.078, -4.905], [1.544, 6.162, -4.903], [1.539, 9.24, -4.906], [-1.543, 9.239, -4.903], [4.616, 6.158, -4.904], [0.0, 0.0, -3.81], [0.0, 3.079, -3.81], [-3.079, 3.079, -3.81], [-3.079, 6.157, -3.81], [3.079, 3.079, -3.81], [3.079, 6.157, -3.81], [0.0, 6.157, -3.81], [0.0, 9.236, -3.81], [0.0, 1.539, -2.721], [0.0, 4.618, -2.721], [-3.079, 4.618, -2.721], [-3.079, 7.696, -2.721], [3.079, 4.618, -2.721], [3.079, 7.696, -2.721], [0.0, 7.696, -2.721], [0.0, 10.775, -2.721], [1.539, 10.775, -1.633], [1.539, 1.539, -1.633], [4.618, 7.696, -1.633], [-1.539, 4.618, -1.633], [-1.539, 7.696, -1.633], [4.618, 4.618, -1.633], [1.539, 4.618, -1.633], [1.539, 7.696, -1.633], [-4.618, 6.157, -0.544], [1.539, 3.079, -0.544], [-1.539, 3.079, -0.544], [-1.539, 6.157, -0.544], [-1.539, 9.236, -0.544], [4.618, 6.157, -0.544], [1.539, 6.157, -0.544], [1.539, 9.236, -0.544], [-3.079, 3.079, 0.544], [-3.079, 6.157, 0.544], [0.0, 0.0, 0.544], [0.0, 3.079, 0.544], [0.0, 6.157, 0.544], [0.0, 9.236, 0.544], [3.079, 3.079, 0.544], [3.079, 6.157, 0.544], [-3.079, 4.618, 1.633], [-3.079, 7.696, 1.633], [0.0, 1.539, 1.633], [0.0, 4.618, 1.633], [0.0, 7.696, 1.633], [0.0, 10.775, 1.633], [3.079, 4.618, 1.633], [3.079, 7.696, 1.633], [4.618, 7.696, 2.721], [-1.539, 4.618, 2.721], [-4.618, 4.618, 2.721], [1.539, 1.539, 2.721], [1.539, 4.618, 2.721], [1.539, 7.696, 2.721], [-1.539, 7.696, 2.721], [4.618, 4.618, 2.721], [-1.539, 3.079, 3.81], [-1.539, 6.157, 3.81], [-4.618, 6.157, 3.81], [1.539, 3.079, 3.81], [1.539, 6.157, 3.81], [1.539, 9.236, 3.81], [-1.539, 9.236, 3.81], [4.618, 6.157, 3.81], [0.002, -0.001, 4.899], [0.003, 3.064, 4.893], [-3.083, 3.069, 4.896], [-3.078, 6.155, 4.898], [3.08, 3.073, 4.898], [3.078, 6.166, 4.892], [-0.001, 6.166, 4.891], [0.002, 9.236, 4.9], [0.001, 4.616, 5.951], [3.084, 4.634, 5.971], [-3.092, 4.602, 5.979], [-3.07, 7.689, 6.001], [0.008, 10.777, 6.001], [-0.001, 7.707, 6.009], [-0.001, 1.523, 6.011], [3.073, 7.693, 6.02], [-1.534, 4.592, 7.02], [1.533, 4.636, 7.025], [4.612, 4.616, 7.059], [-4.604, 7.687, 7.088], [-4.61, 4.614, 7.094], [1.526, 7.708, 7.097], [4.618, 7.68, 7.106], [-1.535, 7.692, 7.112], [1.554, 3.099, 8.078], [-1.525, 6.108, 8.095], [-1.525, 3.062, 8.153], [-1.571, 9.259, 8.181], [1.509, 6.164, 8.188], [4.626, 6.14, 8.205], [-4.584, 6.16, 8.22], [1.522, 9.24, 8.236], [0.063, 3.335, 9.189], [3.062, 5.801, 9.236], [-0.086, 5.738, 9.242], [3.022, 3.325, 9.244], [-2.962, 5.867, 9.257], [-3.026, 3.441, 9.272], [0.022, 12.026, 9.283], [-0.086, 9.609, 9.284], [1.463, 7.688, 10.17], [-1.512, 1.6, 10.619], [-4.494, 7.6, 10.799], [2.349, 4.695, 11.739], [-1.465, 5.97, 11.79], [-0.151, 10.011, 12.034], [-0.155, 3.582, 12.496], [-4.024, 5.123, 12.523], [-2.543, 8.551, 12.575], [0.845, 7.274, 12.646], [4.525, 5.987, 12.66], [-3.998, 4.914, 15.187], [-0.293, 3.622, 15.195], [-0.284, 9.805, 15.204], [3.391, 8.582, 15.206], [-1.516, 6.094, 15.201], [-2.755, 8.558, 15.273], [2.165, 4.858, 15.238], [0.929, 1.192, 15.259], [0.957, 7.329, 15.316], [4.617, 6.123, 15.321], [-0.28, 9.805, 17.972], [-1.52, 6.111, 17.946], [3.4, 8.571, 17.952], [2.177, 4.875, 17.974], [0.947, 1.19, 17.991], [-0.293, 3.648, 17.945], [4.638, 6.108, 18.001], [-2.744, 8.573, 17.966], [-3.985, 4.881, 17.944], [0.939, 7.34, 17.993], [-2.754, 8.581, 20.671], [-3.974, 4.88, 20.68], [0.95, 7.355, 20.704], [-0.281, 3.653, 20.672], [4.644, 6.117, 20.71], [3.411, 8.578, 20.668], [2.177, 4.891, 20.691], [0.944, 1.186, 20.717], [-0.287, 9.811, 20.711], [-1.515, 6.115, 20.657]]}, "structure_relaxed_in_r2scan": {"lattice_angstrom": [[6.157, 6.157, 0.0], [-6.157, 6.157, 0.0], [-0.031, -3.214, 39.757]], "species": ["Sc", "Sc", "Se", "Se", "Sc", "Se", "Se", "Se", "Sc", "Sc", "Se", "Se", "Se", "Se", "Se", "Sc", "Sc", "Sc", "Sc", "Sc", "Sc", "Si", "Si", "Si", "Si", "Si", "Si", "Si", "Si", "C", "C", "C", "C", "C", "C", "C", "C", "Si", "Si", "Si", "Si", "Si", "Si", "Si", "Si", "C", "C", "C", "C", "C", "C", "C", "C", "Si", "Si", "Si", "Si", "Si", "Si", "Si", "Si", "C", "C", "C", "C", "C", "C", "C", "C", "Si", "Si", "Si", "Si", "Si", "Si", "Si", "Si", "C", "C", "C", "C", "C", "C", "C", "C", "Si", "Si", "Si", "Si", "Si", "Si", "Si", "Si", "C", "C", "C", "C", "C", "C", "C", "C", "Si", "Si", "Si", "Si", "Si", "Si", "Si", "Si", "C", "C", "C", "C", "C", "C", "C", "C", "Si", "Si", "Si", "Si", "Si", "Si", "Si", "Si", "C", "C", "C", "C", "C", "C", "C", "C", "Si", "Si", "Si", "Si", "Si", "Si", "Si", "Si", "C", "C", "C", "C", "C", "C", "C", "C", "Si", "Si", "Si", "Si", "Si", "Si", "Si", "Si", "C", "C", "C", "C", "C", "C", "C", "C", "Si", "Si", "Si", "Si", "Si", "Si", "Si", "Si", "Sc", "Sc", "Sc", "Sc", "Sc", "Sc", "Se", "Se", "Se", "Se", "Se", "Sc", "Sc", "Se", "Se", "Se", "Sc", "Se", "Se", "Sc", "Sc", "Sc", "Sc", "Sc", "Sc", "Sc", "Se", "Se", "Se", "Se", "Se", "Sc", "Sc", "Sc", "Sc", "Sc", "Se", "Se", "Se", "Se", "Se"], "cartesian_positions_angstrom": [[-1.481, 9.318, -16.365], [-2.706, 5.668, -16.364], [3.448, 5.622, -16.366], [-0.224, 6.858, -16.324], [2.236, 8.083, -16.355], [-1.466, 3.189, -16.273], [-3.955, 8.089, -16.319], [0.984, 10.574, -16.274], [-0.28, 0.716, -16.205], [1.018, 4.39, -16.282], [-1.342, 9.239, -13.721], [-2.619, 5.585, -13.681], [2.26, 8.275, -13.677], [-0.542, 0.624, -13.562], [1.075, 4.524, -13.562], [0.932, 10.681, -13.334], [-1.369, 3.194, -12.883], [-0.074, 7.037, -12.824], [3.168, 6.275, -12.036], [2.929, 3.146, -11.865], [-3.066, 6.076, -11.161], [-1.318, 10.786, -10.377], [1.164, 1.611, -10.363], [1.11, 10.677, -10.437], [-1.317, 1.651, -10.346], [-1.1, 4.51, -10.343], [1.35, 7.612, -10.365], [-1.175, 7.716, -10.359], [1.323, 4.684, -10.264], [-4.637, 6.132, -9.345], [-1.52, 9.233, -9.269], [4.608, 6.188, -9.29], [-1.541, 6.136, -9.301], [1.509, 9.205, -9.298], [1.529, 3.087, -9.216], [-1.498, 3.092, -9.167], [1.511, 6.17, -9.143], [-3.089, 3.087, -8.212], [-3.072, 9.225, -8.194], [-3.094, 6.145, -8.194], [-0.003, -0.0, -8.189], [3.081, 6.169, -8.17], [0.009, 9.226, -8.152], [-0.021, 6.154, -8.116], [0.01, 3.08, -8.092], [-3.078, 7.684, -7.104], [3.092, 4.612, -7.093], [-3.095, 4.619, -7.101], [0.001, 10.779, -7.088], [3.079, 7.711, -7.09], [0.013, 1.517, -7.062], [-0.019, 7.699, -7.056], [-0.01, 4.623, -7.033], [1.536, 10.778, -5.994], [4.618, 4.618, -5.993], [1.543, 7.698, -5.991], [-1.544, 1.537, -5.992], [-4.61, 7.686, -5.987], [1.551, 4.622, -5.985], [-1.557, 4.614, -5.982], [-1.551, 7.696, -5.982], [-1.544, 3.075, -4.898], [-1.547, 6.156, -4.897], [-4.614, 6.153, -4.897], [1.545, 3.075, -4.903], [1.545, 6.16, -4.898], [1.539, 9.238, -4.903], [-1.544, 9.237, -4.9], [4.616, 6.156, -4.901], [0.0, 0.0, -3.81], [0.0, 3.079, -3.81], [-3.079, 3.079, -3.81], [-3.079, 6.157, -3.81], [3.079, 3.079, -3.81], [3.079, 6.157, -3.81], [0.0, 6.157, -3.81], [0.0, 9.236, -3.81], [0.0, 1.539, -2.721], [0.0, 4.618, -2.721], [-3.079, 4.618, -2.721], [-3.079, 7.696, -2.721], [3.079, 4.618, -2.721], [3.079, 7.696, -2.721], [0.0, 7.696, -2.721], [0.0, 10.775, -2.721], [1.539, 10.775, -1.633], [1.539, 1.539, -1.633], [4.618, 7.696, -1.633], [-1.539, 4.618, -1.633], [-1.539, 7.696, -1.633], [4.618, 4.618, -1.633], [1.539, 4.618, -1.633], [1.539, 7.696, -1.633], [-4.618, 6.157, -0.544], [1.539, 3.079, -0.544], [-1.539, 3.079, -0.544], [-1.539, 6.157, -0.544], [-1.539, 9.236, -0.544], [4.618, 6.157, -0.544], [1.539, 6.157, -0.544], [1.539, 9.236, -0.544], [-3.079, 3.079, 0.544], [-3.079, 6.157, 0.544], [0.0, 0.0, 0.544], [0.0, 3.079, 0.544], [0.0, 6.157, 0.544], [0.0, 9.236, 0.544], [3.079, 3.079, 0.544], [3.079, 6.157, 0.544], [-3.079, 4.618, 1.633], [-3.079, 7.696, 1.633], [0.0, 1.539, 1.633], [0.0, 4.618, 1.633], [0.0, 7.696, 1.633], [0.0, 10.775, 1.633], [3.079, 4.618, 1.633], [3.079, 7.696, 1.633], [4.618, 7.696, 2.721], [-1.539, 4.618, 2.721], [-4.618, 4.618, 2.721], [1.539, 1.539, 2.721], [1.539, 4.618, 2.721], [1.539, 7.696, 2.721], [-1.539, 7.696, 2.721], [4.618, 4.618, 2.721], [-1.539, 3.079, 3.81], [-1.539, 6.157, 3.81], [-4.618, 6.157, 3.81], [1.539, 3.079, 3.81], [1.539, 6.157, 3.81], [1.539, 9.236, 3.81], [-1.539, 9.236, 3.81], [4.618, 6.157, 3.81], [-0.0, -0.001, 4.903], [0.003, 3.068, 4.896], [-3.086, 3.072, 4.898], [-3.079, 6.16, 4.902], [3.078, 3.075, 4.9], [3.078, 6.167, 4.894], [-0.002, 6.172, 4.893], [0.003, 9.238, 4.903], [0.004, 4.627, 5.946], [3.082, 4.636, 5.967], [-3.1, 4.604, 5.975], [-3.064, 7.695, 5.998], [0.004, 10.773, 5.998], [0.0, 7.713, 6.01], [-0.006, 1.525, 6.003], [3.068, 7.697, 6.014], [-1.538, 4.606, 7.005], [1.535, 4.638, 7.026], [4.608, 4.608, 7.062], [-4.606, 7.693, 7.079], [-4.619, 4.62, 7.1], [1.526, 7.712, 7.103], [4.608, 7.689, 7.105], [-1.532, 7.706, 7.122], [1.553, 3.105, 8.052], [-1.526, 6.115, 8.078], [-1.531, 3.086, 8.131], [-1.57, 9.264, 8.207], [1.515, 6.159, 8.209], [4.613, 6.137, 8.178], [-4.589, 6.166, 8.202], [1.513, 9.254, 8.257], [0.07, 3.295, 9.176], [3.093, 5.794, 9.267], [-0.108, 5.718, 9.255], [2.994, 3.268, 9.273], [-2.968, 5.933, 9.255], [-3.008, 3.452, 9.275], [0.007, 12.089, 9.286], [-0.101, 9.665, 9.348], [1.453, 7.683, 10.076], [-1.48, 1.683, 10.769], [-4.508, 7.602, 10.931], [2.386, 4.681, 11.723], [-1.455, 5.985, 11.791], [-0.121, 9.839, 12.254], [-0.132, 3.543, 12.47], [-4.026, 5.16, 12.47], [-2.532, 8.512, 12.589], [0.934, 7.234, 12.591], [4.58, 5.953, 12.627], [-3.959, 4.894, 15.125], [-0.272, 3.603, 15.179], [-0.248, 9.79, 15.18], [3.424, 8.571, 15.231], [-1.477, 6.082, 15.183], [-2.733, 8.543, 15.275], [2.195, 4.846, 15.235], [0.959, 1.176, 15.272], [0.992, 7.322, 15.262], [4.669, 6.108, 15.272], [-0.272, 9.8, 17.948], [-1.516, 6.107, 17.963], [3.416, 8.565, 17.996], [2.209, 4.843, 17.987], [0.97, 1.181, 18.006], [-0.272, 3.641, 17.94], [4.654, 6.1, 17.982], [-2.72, 8.564, 17.966], [-3.969, 4.872, 17.923], [0.957, 7.326, 17.978], [-2.765, 8.565, 20.658], [-3.953, 4.868, 20.677], [0.969, 7.35, 20.706], [-0.273, 3.641, 20.681], [4.662, 6.139, 20.701], [3.424, 8.578, 20.699], [2.188, 4.889, 20.697], [0.958, 1.178, 20.73], [-0.28, 9.81, 20.726], [-1.495, 6.108, 20.683]]}}], "notes_on_the_results": {"notes": ["the search could add or remove atoms at the chemical potentials given, as if from a reservoir, and the interface energy includes what that gained; had the two crystals been their only source, with pure elements left over, the same cells would give 2.63 J/m², or less if those elements reacted in turn"]}, "run_times": ["structure search with the learned potential PET-MAD (214 atoms): 1,963 s on 16 vCPUs (AMD EPYC).", "r²SCAN relaxation in our DFT code (214 atoms): 410 s on 16 vCPUs (Intel Xeon).", "r²SCAN single point in our DFT code (214 atoms): 3,612 s on 16 vCPUs (Intel Xeon)."]}